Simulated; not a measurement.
{"formula": "Ga2S3", "space_group": "P6_1", "property": "point defect", "of": {"defect": "Si on Ga's site", "site": ["Ga", "6a", 0.0183, 0.364, 0.6636]}, "method": {"name": "HSE06 supercell at one k-point, with the atoms held where r²SCAN left them after a search in PBEsol, and corrected for its size", "program": "VASP 6.6.1, with our DFT code for the band gap and the permittivities, and pydefect 0.10.1 for the correction", "known_error": "Twenty donors' levels were 0.13 eV from measured ones on average, but the eight deeper than 0.1 eV were 0.3 off and the worst 1.2."}, "notes": ["Only the nearest neighbours are listed, so longer bonds may be left out.", "The remaining notes are on the crystal's structure and ground state.", "The gap in r²SCAN is typically 20 to 30% too narrow, by our tests."], "caution": "Some of these results are doubtful; see the notes after them.", "values": {"host_band_gap_eV": 2.93, "stable_charges": null, "transition_levels": [{"charges": "+1/-1", "above_valence_band_eV": null, "below_conduction_band_eV": null}]}, "structure": {"cell": {"a": 6.477, "c": 18.14}, "sites": [["Ga", "6a", 0.0055, 0.3316, 0], ["Ga", "6a", 0.0183, 0.364, 0.6636], ["S", "6a", 0.0014, 0.3457, 0.872], ["S", "6a", 0.0149, 0.3337, 0.5363], ["S", "6a", 0.0138, 0.6744, 0.7113]], "relaxed_in": "r²SCAN", "starting_structure": "a calculated one from the Materials Cloud three-dimensional crystals database, as copied in the data set Massive Atomic Diversity"}, "ground_state": {"method": "r²SCAN", "program": "our DFT code", "energy_above_hull_meV_per_atom": 0, "magnetic_order": "none"}, "notes_on_the_results": {"notes": ["Charges from +1 to −3 were calculated, in a supercell of 90 atoms whose images lie 11.2 Å apart. There, at one mean-value k-point, away from Γ, VASP relaxed 21 defect structures with PBEsol, and then, with r²SCAN, the best at each charge that the defect held. A relaxation stops, often at its first step in the second functional, once it is predicted to gain under 4 meV more in the first or 8 meV in the second, and that gain is counted. One that runs out of steps may have up to 50 meV left. The size correction (after Kumagai and Oba) uses a static permittivity of 8.5 to 10.9 by axis. Of two sites it is on the one that is lowest at a charge of +1, by 0.03 eV in PBEsol. Its other charges were started only there, and on another site its levels may differ.", "VASP then ran HSE06 on five of the defect's structures and on the perfect cell, with the atoms held. Those are the states that were stable in r²SCAN or might become so, and the hybrid hasn't tested any other charge. The valence-band top is the perfect cell's highest level, moved by r²SCAN's step from its k-point to the true top, and the gap of 2.9 eV is HSE06's by our DFT code.", "As the Fermi level rises through the gap, the defect's charge seems to go from +1 to −1. (+1/−1) isn't settled: at a charge of 0, the study in r²SCAN, with self-interaction taken out, traps its electron, and the hybrid binds it less than that study does, and by under 0.6 eV if at all, on a structure from that study. Whatever that state's energy, the charges +1 and −1 cross 2.45 eV above the valence-band top and 0.48 eV below the conduction-band bottom, so the donor level is at least that deep. The charge of −1 may not be stable at all, since the state at a charge of 0 may lie lower.", "Counting from the valence-band top, the study from r²SCAN's energies, in the same gap, has (+1/0) at 2.35 eV; (0/−1) at 2.42 eV. That study's energy at a charge of 0 isn't plain r²SCAN's, whose self-interaction tends to spread a carrier. The trapped electron's energy is taken from its orbital, as calculated in the same structure without that carrier. Not all of that study's levels are settled.", "At a charge of +1, it has 4 S at 2.08 to 2.19 Å, where Ga had 4 S at 2.20 to 2.34 Å. At a charge of −1, it has 3 S at 2.17 to 2.44 Å, where Ga had 4 S at 2.20 to 2.34 Å (of which 1 S is now 3.81 Å away), and lies 1.6 Å off the site.", "With self-interaction taken out, the study in r²SCAN traps an electron 0.57 eV from the conduction-band bottom, at a charge of 0. Methods can differ by half an eV or more on such a carrier, even on one structure.", "These further numbers aren't settled. A state at a charge of 0 isn't counted, since a carrier is bound less than in r²SCAN with its self-interaction taken out. If it is counted, then by HSE06's own states, at +1, 0, −1 and −3, the metastable (+1/0) lies 0.21 eV below the conduction-band bottom.", "HSE06 often makes so wide a gap too narrow, by a few tenths of an eV or, in the widest, by over 2 eV, so levels may lie further from one edge or both than is given, and one just inside the true gap may be missed."]}, "run_times": {"this_property": ["Our DFT code, r²SCAN single point (30 atoms, 32 k-points): 25 s on 4 vCPUs (AMD EPYC).", "Our DFT code, HSE06 single point with band energies (30 atoms, 32 k-points, bands at 2 k-points): 3.2 min on 32 vCPUs (AMD EPYC).", "Our DFT code, r²SCAN single point with band energies (30 atoms, 50 k-points, bands at 4 k-points): 13 s on 16 vCPUs (AMD EPYC).", "Our DFT code, r²SCAN DFPT Γ-point phonons, permittivity and Born charges with their ground state (30 atoms, 50 k-points, further k-points of its own for the field's response): 4.8 min on 16 vCPUs (AMD EPYC).", "pydefect, finite-size charge corrections, 33 runs: 2 to 5 s each on 4 vCPUs, summing to 84 s.", "Its runs, timed or not, include those on the perfect crystal, and the semilocal search for the defect's structures."]}}